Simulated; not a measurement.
{"molecule": "MoCl5(NH2)", "what": "The cross section and rate for the ionisation of amidopentachloromolybdenum by electrons, with its polarisability, in the gas", "formula": "H2Cl5MoN", "ligands": {"NH2": "amido"}, "about": "Each species is calculated as one molecule in vacuum, in its lowest form found. Molecules are chosen to fill series, and some have never been made.", "series": ["The ions of MoCl5X, in the gas", "The ions of MoClₙ(NH2), in the gas"], "method": {"structure": "The lowest form found of the neutral, a singlet, from starts that the learned potential OrbMol-v2 proposed. It was relaxed in ωB97X-D3(BJ), in PySCF.", "cross_section": "The binary-encounter-Bethe (BEB) model of Kim and Rudd (Phys. Rev. A 50, 3954), a formula with no fitted constant, on the binding and kinetic energies of Hartree–Fock orbitals from PySCF 2.15.1. Those are in def2-TZVP. The level with the largest share (75%) of the orbital that ωB97X-D3(BJ)'s ion lacks is moved to ωB97M-V's vertical ionisation energy, as is any that lies above that, and the others keep Hartree–Fock's energies, which are often too deep. The rates depend strongly on those levels, so they're rougher than the peak. It's the total over all the ions that a collision gives, but leaves out excitation followed by autoionisation. Orbitals of like energies are listed together. Atoms beyond Ne have that basis uncontracted, and SBKJC core potentials, after Huo and Kim (Chem. Phys. Lett. 319, 576). Ionisation from those cores is left out.", "on_G₀W₀'s_levels": "The same sum, on ωB97X-D3(BJ)'s orbitals in that basis, with their binding energies from PySCF's G₀W₀ (density-fitted, by analytic continuation), and with no level moved. Each estimates a band of the photoelectron spectrum, without spin–orbit coupling, though beyond about 20 eV a real band often breaks up into satellites. Levels that DFT puts deeper than 40 eV only keep DFT's energies, and are marked so. A level's make-up is Löwdin's, in the free atoms' orbitals.", "dipole_and_polarisability": "ωB97M-V without its VV10 term, in PySCF, with all electrons in x2c-TZVPPall and diffuse functions. The polarisability is the electronic part alone, from the dipole in small static fields."}, "checks_against_measurements": ["On 1 measured peak cross section of a transition metal's compound, BEB on Hartree–Fock's levels is off by 0.30 Å² (2.0%), but that is too few to judge. BEB on G₀W₀'s levels is off by 9.7%.", "The rates, and the cross sections away from the peak, aren't checked.", "On 23 measured first photoelectron bands of transition metals' compounds (mostly closed shells), G₀W₀ is off by a mean of 0.25 eV (2.6%) and at most 0.7 eV, which passes the limit of 5% that was set beforehand. Their deeper levels aren't checked.", "On 16 measured polarisabilities (of hydrides, halides, three metallocenes and OsO4), ωB97M-V is off by a mean of 0.31 Å³ (3.6%), which passes the limit of 6% that was set beforehand, as do its trends. It had no case like this one, so this counts as unchecked."], "doubts": ["Some of these results are doubtful; see the notes after them."], "vertical_ionisation_energy_eV": {"ωB97M-V": 10.53, "PBE0-D3(BJ)": 10.16, "r²SCAN-D4": 9.89, "B2GP-PLYP-D3(BJ)": 10.4, "CCSD(T)": 10.55}, "Hartree–Fock_orbitals_[binding_eV,kinetic_eV,electrons]": [[11.6, 29.0, 2, "moved to the ionisation energy"], [12.0, 26.8, 4], [12.4, 31.8, 2], [12.6, 25.7, 6], [13.2, 25.1, 2], [14.0, 27.5, 2], [14.4, 24.0, 4], [15.0, 27.9, 2], [15.6, 24.1, 2], [16.1, 26.2, 4], [16.7, 32.0, 2], [18.7, 43.4, 2], [20.7, 35.4, 2], [29.6, 16.3, 8], [30.5, 16.0, 2], [32.8, 50.1, 2], [57.1, 51.0, 6], [89.0, 33.6, 2], [425.9, 601.9, 2]], "BEB_cross_section_Å²": {"12 eV": 0.19, "15 eV": 2.23, "20 eV": 7.28, "30 eV": 14.2, "50 eV": 20.0, "70 eV": 21.2, "100 eV": 20.6, "200 eV": 16.3, "500 eV": 9.49, "1000 eV": 5.73}, "its_peak": {"eV": 74, "Å²": 21.2}, "BEB_rate_coefficient_for_Maxwellian_electrons_m³_per_s": {"kT = 2 eV": {"value": 3.1e-16, "with_the_methods'_highest_and_lowest_ionisation_energies": [3.1e-16, 3.6e-16]}, "kT = 3 eV": {"value": 3.2e-15, "with_the_methods'_highest_and_lowest_ionisation_energies": [3.2e-15, 3.4e-15]}, "kT = 5 eV": {"value": 2.5e-14, "with_the_methods'_highest_and_lowest_ionisation_energies": [2.5e-14, 2.6e-14]}, "kT = 10 eV": {"value": 1.4e-13, "with_the_methods'_highest_and_lowest_ionisation_energies": [1.4e-13, 1.4e-13]}}, "on_G₀W₀'s_levels": {"G₀W₀_levels_[binding_eV,kinetic_eV,electrons,make-up]": [[10.6, 28.6, 2, "93% Cl 3p"], [10.9, 27.1, 4, "96% Cl 3p"], [11.2, 33.1, 2, "64% Cl 3p, 32% N 2p"], [11.4, 25.9, 6, "98% Cl 3p"], [12.0, 25.7, 2, "95% Cl 3p"], [12.9, 26.4, 4, "86% Cl 3p"], [13.0, 24.5, 2, "88% Cl 3p"], [13.4, 29.5, 2, "67% Cl 3p, 22% Mo 4d"], [14.1, 27.8, 4, "54% Cl 3p, 36% Mo 4d"], [14.4, 25.2, 2, "78% Cl 3p"], [14.7, 32.5, 2, "57% Cl 3p, 35% Mo 4d"], [16.1, 44.2, 2, "51% N 2p, 27% Mo 4d"], [18.4, 35.5, 2, "60% N 2p, 25% H 1s"], [24.7, 16.4, 8, "92% Cl 3s"], [25.4, 16.8, 2, "76% Cl 3s"], [27.8, 49.9, 2, "59% N 2s, 26% H 1s"], [50.2, 50.7, 6, "98% Mo 4p", "DFT's"], [77.6, 33.6, 2, "97% Mo 4s", "DFT's"], [394.2, 601.4, 2, "100% N 1s", "DFT's"]], "BEB_cross_section_Å²": {"12 eV": 0.695, "15 eV": 4.11, "20 eV": 10.4, "30 eV": 18.3, "50 eV": 24.4, "70 eV": 25.4, "100 eV": 24.3, "200 eV": 18.9, "500 eV": 10.9, "1000 eV": 6.53}, "its_peak": {"eV": 69, "Å²": 25.4}, "BEB_rate_coefficient_for_Maxwellian_electrons_m³_per_s": {"kT = 2 eV": 5.7e-16, "kT = 3 eV": 5.2e-15, "kT = 5 eV": 3.6e-14, "kT = 10 eV": 1.8e-13}, "agreement": "Its first level, at 10.55 eV, is within 1% of ωB97M-V's vertical ionisation energy without its spin–orbit shift. Its peak is 20% above that on Hartree–Fock's levels, and its rate at kT = 3 eV is 62% above theirs."}, "in_ωB97M-V": {"dipole_moment_D": 3.45, "mean_polarisability_Å³": 20.8}, "atoms_in_ωB97X-D3(BJ)_Å": "Mo 0.000 0.000 0.000; Cl 1.664 1.445 -0.601; Cl -1.934 0.237 -1.202; Cl -1.135 -1.681 1.096; Cl -0.810 1.731 1.238; Cl 0.694 -1.251 -1.771; N 1.284 -0.628 1.261; H 2.207 -0.217 1.315; H 1.128 -1.378 1.919", "notes_on_the_results": {"doubts": ["In the reference determinant of CCSD(T), MoCl5(NH2)⁺ at the neutral's structure is a mixture of spins (⟨S²⟩ is 1.16, against 0.75 for a pure doublet), which makes CCSD(T) less sure."]}, "run_times": ["ωB97X-D3(BJ) relaxations of a neutral species, with its vibrations, and its single points in four functionals and with spin–orbit coupling, and its ions at that structure, its Hartree–Fock orbitals and its dipole in small fields, in PySCF (9 atoms): 1,275 s on 8 vCPUs (AMD EPYC).", "ωB97X-D3(BJ) single points of a neutral and its cation, with the neutral's Hartree–Fock orbitals and G0W0 levels, in PySCF (9 atoms): 251 s on 8 vCPUs (AMD EPYC)."]}